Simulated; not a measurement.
{"formula": "Ta2CoB2", "space_group": "Immm", "property": "optical response and colour of a metal", "method": {"name": "r²SCAN", "program": "dft", "known_error": "In our tests on 21 metals, its reflectance near 633 nm missed the measured one by 4 percentage points in the median, but by 19 to 28 in copper, TiN and AuAl₂, and in an earlier test by 38 in VN."}, "notes": ["The spectrum is that of independent particles, without local fields or spin–orbit coupling. The free electrons' damping isn't calculated, but taken as 0.1 eV. The transitions between bands are smeared by 0.1 eV, and their lifetimes, which would smooth peaks and dips, are left out.", "A reflectance is a flat surface's at normal incidence, and the colour is that of its mirror reflection in daylight. They and ε are means over polarisations. The film is free-standing and has that mean ε, and the sunlight is AM1.5G. The sphere is far smaller than the wavelength, and a value for a range is a mean over photon energy.", "These are the figures of the magnetic order that is given, and can change much with that order. The plasma energy and colour can be far off if the moments are false.", "The lowest plasmon is taken as the first energy at which ε₁ rises through zero with an ε₂ under 2, or under 5 if that zero is sharp. The strongest peak of energy loss can lie far higher. Over 8 eV ε₁ often grazes zero, so the plasmon can be many eV wide, and another zero could have counted. Its energy hasn't been tested against measurement.", "The remaining notes are on the crystal's structure and ground state.", "r²SCAN puts the magnetic metals Cr, Fe and Co too low in energy beside many of their compounds, so one that has been made can seem unstable, most of all where that element is among its competing phases.", "r²SCAN can give a metal moments that are too large, or that the real one lacks, and can choose the wrong order."], "structure": {"cell": {"a": 3.241, "b": 4.662, "c": 7.241}, "sites": [["Ta", "4i", 0, 0, 0.2924], ["Co", "2b", 0, 0.5, 0.5], ["B", "4g", 0, 0.2975, 0]], "relaxed_in": "r²SCAN", "starting_structure": "a calculated one from the Alexandria database"}, "values": {"unscreened_plasma_energy_of_free_electrons_eV": 3.09, "polarisation_of_plasmon_and_onset": "along a", "lowest_plasmon_eV": 23.12, "interband_onset_eV": null, "reflectance_percent": {"450 nm": 48, "550 nm": 48, "633 nm": 51, "650 nm": 52}, "permittivity_at_633_nm": {"ε1": 0.5, "ε2": 18}, "interband_ε2": {"0.5 eV": 91, "0.75 eV": 68, "1 eV": 48, "1.25 eV": 35, "1.5 eV": 26, "2 eV": 17, "3 eV": 14, "5 eV": 11}, "colour_CIELAB": {"L*": 75, "a*": 2, "b*": 1, "C*": 2}, "sunlight_absorbed_by_an_opaque_piece_percent": 43, "daylight_through_a_10_nm_film_percent": 27, "width_of_hyperbolic_range_eV": null, "absorption_of_a_small_sphere_in_water_um2_per_um3": {"400 to 700 nm": 14, "700 to 1350 nm": 4.8}, "mean_interband_ε2_from_800_to_2500_nm": 51}, "ground_state": {"method": "r²SCAN", "program": "dft", "energy_above_hull_meV_per_atom": 29, "magnetic_order": "antiferromagnetic"}, "notes_on_the_results": {"notes": ["The free electrons' plasma energy is 3.09 eV (3.9 along a, 2.3 along b and 2.8 along c). The plasmon is given for light polarised along a, where the crystal conducts best. That polarisation's ε₁ first rises through zero at 2.14 eV, but with an ε₂ of 17 that is too damped to count as a plasmon. The lowest zero that is sharp, or has little loss, is the plasmon at 23.12 eV.", "For light polarised along a, the ε₂ of the transitions between bands is already over 1 at 0.3 eV, the lowest energy that is looked at, so no onset is given. A clear window, in which it stays under 1 just above the plasmon, is looked for only where the plasmon lies under 5 eV.", "At 633 nm, by axis, ε is −2.0 + 17i along a, 2.5 + 19i along b and 0.98 + 16i along c. Depending on the polarisation, it reflects 54% along a, 51% along b and 49% along c, a contrast of 4 points by the unrounded values.", "The absorption of a small sphere of it in water has no strong, clear peak between 0.5 and 5 eV, but rises to 42 μm² per μm³ by 5 eV. The sphere's plasmon needs ε₁ near −3.5 and a small ε₂.", "From 5.73 eV to 8 eV, the highest that is looked at, ε₁ is negative for one polarisation and positive for another, and that is the widest of several such stretches. But to count as hyperbolic it has to be larger in size than ε₂ in both, and no such range is 0.05 eV wide. Within that stretch it comes nearest at 7.21 eV, where ε is 0.29 + 7.0i along a, −1.2 + 7.0i along b and 1.3 + 7.7i along c.", "The order of its spins splits polarisations that the structure makes alike, so its contrast between polarisations and any hyperbolic range may owe something to that order, and aren't given as values."]}, "run_times": {"this_property": ["r²SCAN single point with independent-particle optics (10 atoms, 960 k-points, 240-point k-mesh for the optics, 117 bands, k·p interpolation between the k-points, spin-polarised): 94 s on 16 vCPUs (AMD EPYC)."]}}